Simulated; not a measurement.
{"formula": "Sc6Fe2Ru", "space_group": "Immm", "property": "relaxed structure and formation energy", "method": {"name": "r²SCAN", "program": "dft", "known_error": "On magnetic metals in our tests, it missed measured formation enthalpies by 0.08 eV per atom and volumes by 2% on average. Its competing phases and elements may have used any of our builds. Put on one zero, their energies agreed within 0.13 meV per atom in nine of ten, but about one magnetic run in fifty ended in another state."}, "notes": ["A learned potential took the relaxation's first steps, and DFT finished it. No distortion of lower symmetry was looked for, except any that an order of spins or orbitals brings, so the crystal may be unstable against one.", "The hull is built from a list of measured and predicted phases of these elements, in the same method. Most of those were relaxed by a learned potential and then loosely by DFT, which in a few left the potential's cell as it was.", "In our tests the cohesive energies of 22 transition metals missed by 0.4 eV per atom on average, and a compound carries its elements' errors in proportion.", "The states at the Fermi level are averaged over about 0.1 eV.", "A label such as Sc1 counts that element's sites, in the structure's order.", "The formation energy is relative to hcp Sc (ferromagnetic in r²SCAN, unlike the real metal; the moments lower that metal by about 40 meV per Sc atom), ferromagnetic bcc Fe and hcp Ru.", "Our list of phases has no other structure of this formula, so none was compared.", "r²SCAN puts the magnetic metals Cr, Fe and Co too low in energy beside many of their compounds, so one that has been made can seem unstable, most of all where that element is among its competing phases. In our tests, the formation energies of CoSb, Co₂P, Zr₂Co, HfCo₂, FeGe, FeSi and Cr₃Si lay about 0.1 to 0.2 eV per atom above measured ones, but those of Pt's alloys with Cr or Fe (CrPt₃, FePt, FePt₃ and Fe₃Pt) lay about as far below.", "r²SCAN can give a metal moments that are too large, or that the real one lacks, and can choose the wrong order."], "caution": "Some of these results are doubtful; see the notes after them.", "structure": {"cell": {"a": 8.697, "b": 8.744, "c": 9.192}, "sites": [["Sc", "8l", 0, 0.1754, 0.2075], ["Sc", "8m", 0.325, 0, 0.2551], ["Sc", "8n", 0.3117, 0.2697, 0], ["Fe", "4e", 0.1353, 0, 0], ["Fe", "4g", 0, 0.3784, 0], ["Ru", "2b", 0, 0.5, 0.5], ["Ru", "2c", 0.5, 0.5, 0]], "relaxed_in": "r²SCAN", "before_relaxation": {"source": "a calculated one from the Alexandria database", "space_group": "Immm", "cell": {"a": 8.618, "b": 8.828, "c": 8.994}, "sites": [["Sc", "8l", 0, 0.1783, 0.2051], ["Sc", "8m", 0.3228, 0, 0.256], ["Sc", "8n", 0.3057, 0.265, 0], ["Fe", "4e", 0.1336, 0, 0], ["Fe", "4g", 0, 0.3805, 0], ["Ru", "2b", 0, 0.5, 0.5], ["Ru", "2c", 0.5, 0.5, 0]]}}, "values": {"formation_energy_eV_per_atom": -0.141, "energy_above_hull_meV_per_atom": 85, "cohesive_energy_eV_per_atom": 4.56, "band_gap_eV": 0.0, "states_at_fermi_level_per_eV_per_atom": 0.67, "unenhanced_sommerfeld_coefficient_mJ_per_K2_per_mol_of_atoms": 1.58, "density_g_per_cm3": 4.58, "volume_Å3_per_atom": 19.42, "magnetic_order": "antiferromagnetic", "kind_of_order_is_decided_in_this_method": false, "net_moment_μB_per_formula_unit": 0.0, "dimensions_of_bonding": 3, "is_polar": false, "nearest_neighbours_Å": {"Fe–Fe": 2.13, "Sc–Ru": 2.6, "Sc–Fe": 2.61}, "neighbours": {"Sc1": "3 Fe (1 at 2.61 and 2 at 2.72 Å), 9 Sc at 3.07 to 3.42 Å and 1 Ru at 3.10 Å", "Sc2": "1 Ru at 2.80 Å, 3 Fe (1 at 2.87 and 2 at 2.92 Å) and 9 Sc at 3.04 to 3.33 Å", "Sc3": "2 Ru at 2.60 and 2.87 Å, 2 Fe at 2.81 and 2.87 Å and 9 Sc at 3.18 to 3.42 Å", "Fe1": "1 Fe at 2.35 Å, 8 Sc (4 at 2.72, 2 at 2.81 and 2 at 2.87 Å) and 1 Ru at 3.17 Å", "Fe2": "1 Fe at 2.13 Å and 8 Sc (2 at 2.61, 2 at 2.87 and 4 at 2.92 Å)", "Ru1": "8 Sc (4 at 2.80 and 4 at 2.87 Å) and 2 Fe at 3.17 Å", "Ru2": "8 Sc (4 at 2.60 and 4 at 3.10 Å)"}, "lowest_mixture_of_other_formulas": [{"formula": "Sc11Ru4", "space_group": "Fm-3m", "share_of_atoms": 0.417, "formation_energy_eV_per_atom": -0.411, "structure_is_from": "the Materials Project"}, {"formula": "ScFe2", "space_group": "Fd-3m", "share_of_atoms": 0.333, "formation_energy_eV_per_atom": -0.164, "structure_is_from": "the Materials Project"}, {"formula": "Sc", "share_of_atoms": 0.25}], "energy_above_that_mixture_meV_per_atom": 85}, "notes_on_the_results": {"notes": ["The magnetic order is undecided, since the lowest states are too close to rank with confidence.", "In its magnetic order, a distortion strains the crystal by up to 0.5% and shifts atoms by up to 0.02 Å, which is averaged out in the structure that is given."]}, "run_times": {"relaxation_and_ground_state": ["The learned potential PET-OMat, first guess at the structure, which DFT may not use (18 atoms): 11 s on 4 vCPUs (Intel Xeon).", "r²SCAN single point, 2 runs (18 atoms): 28 s (3×3×3 k-mesh, spin-polarised) and 30 s (5×5×5 k-mesh, light settings) on 4 vCPUs (Intel Xeon).", "r²SCAN single point, 28 runs (spin-polarised): from 10 s (18 atoms, 5×5×5 k-mesh, light settings) to 7.2 min (36 atoms, 96 k-points, light settings) on 16 vCPUs, summing to 32 min.", "r²SCAN relaxation, 2 runs (spin-polarised): 22 s (18 atoms, 108 k-points, 7 steps) and 3.6 min (36 atoms, 63 k-points, 6 steps) on 16 vCPUs.", "r²SCAN single point, 2 runs (18 atoms, spin-polarised, light settings): 24 s (108 k-points) and 50 s (128 k-points) on 16 vCPUs.", "r²SCAN single point with band energies (36 atoms, 128 k-points, bands at 121 k-points, spin-polarised): 6.5 min on 16 vCPUs (Intel Xeon).", "Together these used 12 vCPU-hours."]}}